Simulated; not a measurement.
{"step": "H in the S vacancy → the vacancy + H on a nearby anion, in a cell of charge +1", "site": "a vacancy of S", "place": "1.5 Å into the monolayer MoS₂ from interface 1, monolayer MoS₂ under amorphous SiO₂", "stack": "amorphous SiO₂ on monolayer MoS₂", "series": ["the reactions of one S vacancy (at S10, a vacancy of S) in a stack of amorphous SiO₂ on monolayer MoS₂, by the reagent"], "model": "The clean cell has 183 atoms and is 12.7 × 11.0 Å in the plane. It repeats 6 Å of monolayer MoS₂ and 16 Å of amorphous SiO₂, with no vacuum. The periodic stack alternates unstrained monolayer MoS₂ with amorphous SiO₂, whose outermost O atoms are 14 Å apart, across van der Waals gaps. The oxide's faces have 2.9 hydroxyl groups per nm². The oxide was melted and quenched alone, between flat walls, on the learned potential NEP89, and then annealed on the learned potential PET-MAD, while a restraint kept the film from polarising along the normal. This one was chosen from 8 that r²SCAN+rVV10 relaxed, by their energies, gaps, built-in fields and odd coordinations. r²SCAN+rVV10 aged it by keeping whichever of 84 local disturbances lowered it, and relaxed its atoms and its period. It is one model of many possible local structures.", "method": "Plane-wave PAW DFT in our DFT code, with waves that fade out about a cutoff of 510 eV and end at 561, the one k-point (¼, ¼, ¼) and 0.01 eV of Gaussian smearing. A model of springs sketched routes for this step, with its possible partners and the sides from which they meet. A learned potential followed those, and proposed 4 routes. The meta-GGA r²SCAN took a single point at each one's top, and relaxed the ends of each, with all atoms free in a fixed lattice. It ran a climbing-image nudged elastic band of five inner images on 3 of them, and the one with about the lowest top is given, with a preference for the named bonds and for low ends. The screened hybrid HSE06 then relaxed that route's ends and band again. The values in the double range-separated hybrid HISS are single points on HSE06's structures. In this stack r²SCAN has rVV10 and HSE06 has D3(BJ), and the others have no dispersion. A charge's periodic images are removed by this study's own solution of Komsa and Pasquarello's model for layered dielectrics. A band edge is the bulk's in the same functional, lined up by the potential in its layer. In the model that corrects for periodic images, the sheet has its bulk crystal's permittivities over one layer's spacing, and a further 0.6 Å of vacuum, with smoothed edges, parts it from the insulator on each side. That width was fitted to the far atoms' potentials in 58 charged states of such stacks with glasses, and in five with h-BN. Every functional's start, top and end were solved with a search for lower electronic states. This is one step at one site of one model, and another mechanism can be lower. The energies have no vibrations, tunnelling or temperature.", "known_errors": "Against 10 measured activation energies of H₂'s reaction with dangling bonds and of the H's loss, with zero-point terms, HSE06 was 0.35 eV off on average (16% of their size). That missed our marks, but beat predicting no change between like cases. The others' mean misses were: HISS 0.36 eV (17%), r²SCAN 0.39 eV (18%). At the Si and Ge of a channel, its barriers counted from H₂ in the gas were on average 0.33 eV too low (21%), and its energies to free an H atom 0.48 eV too high (18%). Some of the measured barriers count from H₂ dissolved in the oxide, which could move that first error by 0.1 eV (6%) either way. Those are all in Si, SiGe, SiC or SiO₂, and no other material's, passivant's or step's energy was checked. In 162 cases drawn at random, a wider search from another seed found a top over 0.1 eV lower in r²SCAN for 11, by up to 1.05 eV (65% of its barrier). In 124 cases, VASP's r²SCAN barrier on the same structures differed by 0.01 eV on average (0.9%).", "notes": ["In HSE06 and r²SCAN an atom over 5 Å away moves by over 0.4 Å between the ends, so the energies may include a change in the stack itself."], "conventions": "The reaction energy is the end's less the start's. Each is this route's own local minimum, with the reactants or the products side by side, and their lowest form can lie well under it. Atoms keep their numbers in the clean stack, but for added ones and the site's own H, which follow those, and z runs across the layers. Each near atom is given in one periodic image, so a bond may cross the cell's edge. An IAO charge is an atom's charge in our DFT code's intrinsic atomic orbitals. This thin cell's gap is wider than the bulk's, so it can hold a carrier on atoms that it would leave in a thick layer.", "bonds_in_HSE06": {"broken": ["Mo9–H184", "Mo20–H184", "Mo23–H184"], "formed": ["O94–H184"]}, "barrier_eV": {"HSE06": 1.7, "HISS": 1.75, "r²SCAN": 1.66}, "reverse_barrier_eV": {"HSE06": 1.29, "HISS": 1.4, "r²SCAN": 1.2}, "reaction_energy_eV": {"HSE06": 0.41, "HISS": 0.35, "r²SCAN": 0.46}, "agreement_of_the_functionals": {"spread_of_the_barrier": "0.09 eV, or 5% of HSE06's barrier", "all_give_the_reaction_energy_one_sign": true}, "paths": {"HSE06": {"distance_along_it_angstrom": [0.0, 0.78, 1.74, 2.69, 3.85, 5.03, 6.04], "uncorrected_energy_eV": [0.0, 0.29, 1.36, 1.7, 1.06, 0.49, 0.43], "lengths_angstrom": {"S7–H184": [3.17, 2.62, 1.82, 1.37, 1.36, 1.98, 2.09], "Mo9–H184": [2.05, 2.17, 2.95, 3.72, 4.48, 5.4, 5.55], "Mo20–H184": [2.05, 1.86, 1.78, 2.45, 3.38, 4.18, 4.29], "Mo23–H184": [2.04, 2.62, 3.44, 4.32, 5.45, 6.38, 6.51], "O94–H184": [5.69, 5.08, 4.2, 3.24, 2.09, 1.01, 1.0]}}, "r²SCAN": {"distance_along_it_angstrom": [0.0, 0.74, 1.75, 2.64, 3.86, 4.87, 5.98], "uncorrected_energy_eV": [0.0, 0.32, 1.41, 1.66, 1.07, 0.61, 0.47], "lengths_angstrom": {"S7–H184": [3.17, 2.61, 1.74, 1.37, 1.37, 1.86, 2.09], "Mo9–H184": [2.05, 2.2, 2.99, 3.7, 4.52, 5.32, 5.55], "Mo20–H184": [2.05, 1.86, 1.82, 2.48, 3.43, 4.1, 4.31], "Mo23–H184": [2.04, 2.63, 3.51, 4.32, 5.49, 6.33, 6.51], "O94–H184": [5.71, 5.1, 4.17, 3.29, 2.08, 1.06, 1.0]}}}, "hydrogen's_vibrations_in_r²SCAN": {"moving_atoms_with_all_others_held": ["H184"], "harmonic_modes_per_cm": {"start": [785, 810, 1053], "top": ["549i", 522, 2338], "end": [656, 1185, 2935]}, "zero_point_energy_to_add_eV": {"barrier": {"H": 0.013, "D": 0.009}, "reverse_barrier": {"H": -0.119, "D": -0.084}, "reaction_energy": {"H": 0.132, "D": 0.093}}}, "rates": {"about": "Estimates as (kT/h) exp(−barrier/kT), with any zero-point term above, and with no entropy or tunnelling. They are for atoms that already lie as at that end, so the supply of a reactant isn't in them. A barrier under 0.15 eV has none, nor has a path with no top between its ends, or an end that is held or that lies over a dip. The isotope ratio is from the harmonic partition functions of the modes above. An error of 0.1 eV is a factor of 18 at 125 °C, and of 6 at 400 °C.", "forward at 125 °C": {"log10_per_second": {"HSE06": -8.8, "HISS": -9.4, "r²SCAN": -8.3}, "spread_in_decades": 1.1, "rate_over_that_with_D_for_every_moving_H": 1.0}, "forward at 400 °C": {"log10_per_second": {"HSE06": 0.3, "HISS": -0.1, "r²SCAN": 0.6}, "spread_in_decades": 0.7, "rate_over_that_with_D_for_every_moving_H": 1.1}, "reverse at 125 °C": {"log10_per_second": {"HSE06": -1.9, "HISS": -3.3, "r²SCAN": -0.8}, "spread_in_decades": 2.5, "rate_over_that_with_D_for_every_moving_H": 2.8}, "reverse at 400 °C": {"log10_per_second": {"HSE06": 4.4, "HISS": 3.6, "r²SCAN": 5.1}, "spread_in_decades": 1.5, "rate_over_that_with_D_for_every_moving_H": 1.9}}, "electrons_in_HSE06": {"gap of monolayer MoS₂, eV": 2.12, "start": {"iao_charges": {"H184": -0.24, "Mo23": 0.45, "Mo9": 0.46, "Mo20": 0.45, "S7": -0.15}, "localised orbitals over the valence edge of monolayer MoS₂": [{"eV": 0.76, "spin": "both", "filling": 0.0, "largest_shares": {"Mo20": 0.23, "Mo23": 0.2, "Mo9": 0.09, "H184": 0.08}}]}, "top": {"iao_charges": {"H184": 0.17, "Mo23": 0.39, "Mo9": 0.38, "Mo20": 0.35, "S7": -0.04}, "localised orbitals over the valence edge of monolayer MoS₂": [{"eV": 0.91, "spin": "both", "filling": 0.0, "largest_shares": {"Mo23": 0.25, "Mo20": 0.2, "Mo9": 0.06}}]}, "end": {"iao_charges": {"H184": 0.4, "Mo23": 0.38, "Mo9": 0.39, "Mo20": 0.37, "S7": -0.26}, "localised orbitals over the valence edge of monolayer MoS₂": [{"eV": -0.55, "spin": "both", "filling": 1.0, "largest_shares": {"Mo9": 0.11, "Mo20": 0.11, "Mo23": 0.09, "S11": 0.04}}, {"eV": 1.38, "spin": "both", "filling": 0.0, "largest_shares": {"Mo20": 0.3, "Mo23": 0.17, "Mo9": 0.12}}]}}, "ends_in_HSE06": {"start": [{"atom": "H184", "bonds_angstrom": {"Mo23": 2.037, "Mo9": 2.053, "Mo20": 2.055}, "bond_angles_degrees": [98.5, 99.0, 99.0]}, {"atom": "Mo23", "bonds_angstrom": {"H184": 2.037, "S25": 2.375, "S11": 2.379, "S14": 2.379, "S24": 2.383, "S13": 2.384}}, {"atom": "Mo9", "bonds_angstrom": {"H184": 2.053, "S4": 2.368, "S3": 2.374, "S5": 2.378, "S11": 2.378, "S2": 2.383}}, {"atom": "Mo20", "bonds_angstrom": {"H184": 2.055, "S22": 2.374, "S7": 2.374, "S8": 2.375, "S11": 2.382, "S21": 2.383}}, {"atom": "S7", "bonds_angstrom": {"Mo6": 2.374, "Mo20": 2.374, "Mo17": 2.406}, "bond_angles_degrees": [82.6, 82.8, 83.8]}], "end": [{"atom": "H184", "bonds_angstrom": {"O94": 0.996}}, {"atom": "Mo23", "bonds_angstrom": {"S11": 2.354, "S25": 2.372, "S14": 2.379, "S24": 2.379, "S13": 2.383}}, {"atom": "Mo9", "bonds_angstrom": {"S11": 2.358, "S4": 2.37, "S3": 2.374, "S5": 2.377, "S2": 2.384}}, {"atom": "Mo20", "bonds_angstrom": {"S11": 2.353, "S22": 2.371, "S7": 2.376, "S8": 2.379, "S21": 2.384}}, {"atom": "S7", "bonds_angstrom": {"Mo6": 2.371, "Mo20": 2.376, "Mo17": 2.426}, "bond_angles_degrees": [82.8, 83.6, 84.3]}]}, "near_atoms_in_HSE06_angstrom": {"start": {"H184": [-1.22, 1.65, -1.32], "S7": [0.34, -1.05, -0.74], "Mo20": [0.34, 0.74, -2.31], "S21": [1.91, 1.63, -0.74], "S2": [-2.78, -1.05, -0.74], "O94": [0.85, -2.53, 1.94], "Mo6": [-1.21, -1.98, -2.28], "Mo17": [1.95, -2.02, -2.25], "O137": [1.57, -0.45, 3.29], "Mo9": [-2.77, 0.74, -2.31], "S18": [3.54, -1.12, -0.71], "H176": [0.85, -3.47, 1.78], "S8": [0.39, -1.09, -3.82], "Si84": [1.91, -2.01, 3.06], "S27": [-1.22, -3.83, -0.73], "Mo32": [3.54, 0.71, -2.26], "O149": [-3.06, 1.65, 2.54], "Mo23": [-1.22, 3.43, -2.31], "S11": [-1.21, 1.64, -3.87], "S24": [0.34, 4.33, -0.75], "S39": [1.97, -3.87, -0.73], "Mo35": [1.93, 3.44, -2.28], "S22": [1.95, 1.61, -3.82], "S4": [-4.33, 1.64, -0.78], "S13": [-2.78, 4.34, -0.75]}, "top, those over 0.1 Å from the start": {"H184": [0.0, 0.0, 0.0], "S7": [0.26, -1.15, -0.7], "H176": [0.94, -3.39, 1.66]}, "end, those over 0.1 Å from the start": {"H184": [0.7, -1.65, 1.11], "S7": [0.21, -0.97, -0.8], "Mo20": [0.22, 0.82, -2.36], "S21": [1.78, 1.7, -0.79], "S2": [-2.88, -0.99, -0.79], "O94": [1.12, -2.35, 1.69], "Mo6": [-1.33, -1.94, -2.32], "Mo17": [1.85, -1.96, -2.3], "Mo9": [-2.86, 0.8, -2.37], "S18": [3.44, -1.05, -0.76], "H176": [1.47, -3.04, 1.05], "S8": [0.27, -1.03, -3.86], "Si84": [2.03, -1.93, 3.1], "S27": [-1.33, -3.79, -0.77], "Mo32": [3.43, 0.77, -2.3], "Mo23": [-1.32, 3.47, -2.37], "S11": [-1.32, 1.7, -3.91], "S24": [0.23, 4.36, -0.79], "S39": [1.85, -3.82, -0.78], "Mo35": [1.83, 3.5, -2.33], "S22": [1.84, 1.67, -3.87], "S4": [-4.41, 1.7, -0.82], "S13": [-2.87, 4.37, -0.8]}}, "other_routes_in_r²SCAN": ["Its end relaxed to the start's bonds, or most of the way.", "Its top lies 0.04 eV under the given one's.", "Its top lies 0.03 eV under the given one's."], "run_times": ["r²SCAN relaxation in our DFT code (183 atoms): 63 s on 16 vCPUs (AMD EPYC).", "r²SCAN single point with a search for lower states in our DFT code, 4 runs (183 atoms): 199 to 795 s each on 16 vCPUs (AMD EPYC, AMD EPYC 9R45, Intel Xeon, Intel Xeon Platinum 8488C).", "sketches of the reaction's routes from a model of springs: 3 s on 2 vCPUs (Intel Xeon).", "searches for saddles and their ends with a learned potential, and not DFT (183 atoms): 21 s on one shared H100.", "r²SCAN single point in our DFT code, 4 runs (183 atoms): 25 to 52 s each on 16 vCPUs (AMD EPYC, Intel Xeon).", "r²SCAN relaxation of a reaction's end in our DFT code, 8 runs (183 atoms): 86 to 667 s each on 16 vCPUs (AMD EPYC 9755, AMD EPYC 9R45, Intel Xeon, Intel Xeon 6975P-C).", "r²SCAN elastic band in our DFT code, 3 runs (183 atoms): 793 to 2,178 s each on 16 vCPUs (Intel Xeon).", "HSE06 relaxation in our DFT code (183 atoms): 453 s on 16 vCPUs (AMD EPYC).", "HSE06 single point with a search for lower states in our DFT code, 4 runs (183 atoms): 909 to 2,846 s each on 16 vCPUs (AMD EPYC, Intel Xeon).", "HSE06 relaxation of a reaction's end in our DFT code, 2 runs (183 atoms): 336 to 385 s each on 16 vCPUs (AMD EPYC, Intel Xeon 6975P-C).", "HSE06 elastic band in our DFT code (183 atoms): 3,294 s on 16 vCPUs (AMD EPYC).", "HISS single point with a search for lower states in our DFT code, 4 runs (183 atoms): 1,029 to 4,140 s each on 16 vCPUs (AMD EPYC, Intel Xeon).", "r²SCAN displacements of hydrogen in our DFT code, 3 runs (183 atoms): 124 to 162 s each on 16 vCPUs (AMD EPYC, Intel Xeon)."]}